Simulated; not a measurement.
{"formula": "Na5Al3F14", "space_group": "P4/mnc", "property": "electronic permittivity and Born charges", "method": {"name": "HSE06 perturbation theory, with the ions held, on the structure from r²SCAN", "program": "dft", "known_error": "In our tests of HSE06 on 19 crystals without moments, the electronic permittivity was typically 2% from the measured one, and at worst 35% too low."}, "notes": ["The indices and the reflectance, at normal incidence, hold well below the gap and above the vibrations, and the polarisability is by Clausius and Mossotti's relation. A single permittivity is a mean over directions, and the single index and the reflectance follow from the mean electronic permittivity. The principal indices are listed lowest first, and the birefringence is their spread.", "Tensors have x along a and y in the plane of a and b, and a Born tensor is that of the atom at its site's listed position, with a row for each direction of the field. An element's sites are numbered in the structure's order.", "The remaining notes are on the crystal's structure and ground state.", "The gap of a halide in r²SCAN is typically 25 to 35% too narrow, by our tests."], "caution": "Some of these results are doubtful; see the notes after them.", "values": {"electronic_permittivity": 1.83, "refractive_index": 1.35, "principal_refractive_indices": [1.348, 1.354, 1.354], "birefringence": 0.006, "reflectance_below_the_gap": 0.022, "electronic_polarisability_Å3_per_formula_unit": 13.0, "electronic_permittivity_tensor": [[1.83, 0, 0], [0, 1.83, 0], [0, 0, 1.82]], "born_charges_e": [{"site": "Na1", "mean": 1.12, "tensor": [[1.18, -0.01, 0], [0.01, 1.18, 0], [0, 0, 1.01]]}, {"site": "Na2", "mean": 1.08, "tensor": [[1.05, 0.03, -0.03], [0.03, 1.05, 0.03], [-0.02, 0.02, 1.14]]}, {"site": "Al1", "mean": 2.82, "tensor": [[2.91, 0.11, 0], [-0.11, 2.91, 0], [0, 0, 2.64]]}, {"site": "Al2", "mean": 2.77, "tensor": [[2.97, 0.08, 0], [-0.03, 2.7, 0], [0, 0, 2.66]]}, {"site": "F1", "mean": -0.99, "tensor": [[-0.89, -0.01, 0], [0.01, -0.89, 0], [0, 0, -1.19]]}, {"site": "F2", "mean": -1.01, "tensor": [[-1.53, -0.01, 0], [-0.01, -0.76, 0], [0, 0, -0.73]]}, {"site": "F3", "mean": -0.98, "tensor": [[-0.89, 0.04, -0.04], [0.05, -1.01, 0.19], [-0.04, 0.19, -1.03]]}]}, "measured": ["The measured refractive index is 1.342, for visible light polarised along c (quoted by Fleischer et al., U.S. Geological Survey Bulletin 1627, 1984).", "The measured refractive index is 1.349, for visible light polarised in the basal plane (quoted by Fleischer et al., U.S. Geological Survey Bulletin 1627, 1984).", "An index that is measured with visible or near-infrared light lies above its long-wavelength limit, and the more so the nearer the light is to the gap.", "Measured: refractive index 1.33 (chiolite).", "Measured: size of the birefringence 0.007 (chiolite, single crystal, at 589 nm)."], "structure": {"cell": {"a": 6.952, "c": 10.375}, "sites": [["Na", "2a", 0, 0, 0], ["Na", "8g", 0.2199, 0.7199, 0.25], ["Al", "2b", 0, 0, 0.5], ["Al", "4c", 0, 0.5, 0], ["F", "4e", 0, 0, 0.3272], ["F", "8h", 0.2522, 0.5735, 0], ["F", "16i", 0.0413, 0.3197, 0.1207]], "relaxed_in": "r²SCAN", "starting_structure": "a measured one from the Crystallography Open Database"}, "ground_state": {"method": "r²SCAN", "program": "dft", "energy_above_hull_meV_per_atom": 0, "magnetic_order": "none"}, "notes_on_the_results": {"notes": ["The structure's stability wasn't tested in HSE06. In r²SCAN a vibration at Γ is imaginary, at 31i cm⁻¹."]}, "run_times": {"this_property": ["HSE06 single point (44 atoms, 8 k-points): 23 s on 16 vCPUs (Intel Xeon).", "HSE06 DFPT permittivity and Born charges with their ground state (44 atoms, 8 k-points, further k-points of its own for the field's response): 1.9 min on 32 vCPUs (Intel Xeon).", "Together these used 67 vCPU-minutes."]}}